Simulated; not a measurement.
{"formula": "BaSr2AlO4F", "space_group": "I4/mcm", "property": "Seebeck coefficient against doping and temperature", "of": {"carriers": "holes"}, "method": {"name": "Boltzmann equation at a constant relaxation time, on r²SCAN's bands with spin–orbit coupling", "program": "The DFT code and BoltzTraP2 26.3.1"}, "notes": ["BoltzTraP2 interpolated the bands from 103 k-points that symmetry leaves distinct, and misses further points near the edges by about 2 meV.", "Each mass is that of one parabolic band with as many holes and the same conductivity or Seebeck coefficient.", "The values without an axis are for grains of all orientations side by side.", "While one sign of carrier conducts, the coefficient depends on how the relaxation time changes with energy, and not on its length. The second set of values has scattering in proportion to the density of states, which in doped crystals missed measurements by more, nearly always falling short, and sometimes had the wrong sign.", "Doping only moves the Fermi level in the static crystal's bands, which is crude at 10²¹ per cm³. Phonon drag and polarons are left out, and whether the crystal can be so doped or so heated isn't calculated.", "The remaining notes are on the crystal's structure and ground state.", "The gap in r²SCAN is typically 20 to 30% too narrow, by our tests."], "caution": "Some of these results are doubtful; see the notes after them.", "structure": {"cell": {"a": 6.901, "c": 11.206}, "sites": [["Ba", "4a", 0, 0, 0.25], ["Sr", "8h", 0.1688, 0.6688, 0], ["Al", "4b", 0, 0.5, 0.25], ["O", "16l", 0.1385, 0.6385, 0.3535], ["F", "4c", 0, 0, 0]], "relaxed_in": "r²SCAN", "starting_structure": "a calculated one from the Materials Cloud three-dimensional crystals database, as copied in the data set Massive Atomic Diversity"}, "values": {"net_doping_per_cm3": [1e+18, 1e+19, 1e+20, 1e+21], "seebeck_coefficient_microvolt_per_K": {"300 K": [673, 475, 280, 112], "600 K": [755, 556, 359, 168], "900 K": [791, 592, 394, 197]}, "seebeck_coefficient_with_scattering_by_density_of_states_microvolt_per_K": {"300 K": [614, 416, 224, 69], "600 K": [703, 505, 308, 124], "900 K": [749, 550, 353, 160]}, "seebeck_coefficient_by_axis_microvolt_per_K": {"a": {"300 K": [678, 480, 285, 117], "600 K": [764, 565, 368, 177], "900 K": [800, 602, 404, 207]}, "c": {"300 K": [666, 468, 274, 104], "600 K": [742, 544, 346, 153], "900 K": [775, 577, 379, 181]}}, "conductivity_over_relaxation_time_1e18_per_ohm_m_s": {"300 K": [0.013, 0.13, 1.3, 12], "600 K": [0.011, 0.11, 1.1, 10], "900 K": [0.0092, 0.092, 0.91, 8.4]}, "conductivity_over_relaxation_time_by_axis_1e18_per_ohm_m_s": {"a": {"300 K": [0.011, 0.11, 1.1, 11], "600 K": [0.01, 0.1, 1.0, 9.5], "900 K": [0.0086, 0.086, 0.85, 8.1]}, "c": {"300 K": [0.017, 0.17, 1.7, 15], "600 K": [0.014, 0.14, 1.3, 12], "900 K": [0.01, 0.1, 1.0, 9.2]}}, "fermi_level_below_the_valence_band_top_eV": {"300 K": [-0.14, -0.08, -0.01, 0.08], "600 K": [-0.33, -0.22, -0.09, 0.05], "900 K": [-0.55, -0.38, -0.2, 0.0]}, "conductivity_mass_in_electron_masses": {"300 K": [2.1, 2.1, 2.1, 2.3], "600 K": [2.5, 2.5, 2.5, 2.7], "900 K": [3.1, 3.1, 3.1, 3.3]}, "seebeck_mass_in_electron_masses": {"300 K": [4.0, 4.0, 4.0, 4.1], "600 K": [3.8, 3.8, 3.8, 3.6], "900 K": [3.3, 3.3, 3.3, 3.1]}, "highest_power_factor_over_relaxation_time_1e10_W_per_m_K2_s": {"300 K": 16, "600 K": 29, "900 K": 33}, "doping_at_that_power_factor_per_cm3": {"300 K": 7e+20, "600 K": 9e+20, "900 K": 1e+21}, "seebeck_coefficient_at_that_power_factor_microvolt_per_K": {"300 K": 139, "600 K": 174, "900 K": 197}, "gap_of_these_bands_eV": 5.18}, "ground_state": {"method": "r²SCAN", "program": "dft", "energy_above_hull_meV_per_atom": 0, "magnetic_order": "none"}, "notes_on_the_results": {"notes": ["The bands have a gap of 5.18 eV, against a gap of 5.18 eV without spin–orbit coupling.", "Within 0.3 eV of their top, the valence bands have maxima at the zone-boundary point k = (0.5, 0.5, 0) (2 valleys) and at the zone-boundary point k = (0, 0, 1) (one valley, 0.13 eV lower). Here k is in the reciprocal axes of the conventional cell. Valleys with a barrier of under 15 meV between them count as one.", "The highest power factor is sought among the dopings of 10¹⁷ to 10²¹ per cm³ that give the coefficient the carriers' own sign, and leave the Fermi level within 0.5 eV of the gap. At 900 K it is still rising at one of those limits."], "on_the_method": {"known_error": "In our only tests with gaps over 1 eV in r²SCAN, on three oxides and TiCoSb, whose gaps reach 2.2 eV, it fell short of all 14 measured coefficients, typically by a third."}}, "run_times": {"this_property": ["r²SCAN+SOC single point with band energies, 3 runs (18 atoms, 32 k-points): from 11 s (bands at 12 k-points) to 38 s (bands at 93 k-points) on 16 vCPUs (AMD EPYC), summing to 63 s.", "BoltzTraP2, band interpolation and Boltzmann transport (18 atoms, 17 bands, 103 irreducible k-points): 6 s on 4 vCPUs (Intel Xeon).", "BoltzTraP2, band interpolation and search for valleys (18 atoms, 17 bands, 103 irreducible k-points): 2 s on 4 vCPUs (Intel Xeon).", "Together these used 17 vCPU-minutes."]}}